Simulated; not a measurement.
{"formula": "Sc5Ru4Hg", "space_group": "P4/mmm", "property": "orbital make-up of the electronic states", "method": {"name": "r²SCAN, with Löwdin's projections of the states", "program": "our DFT code", "known_error": "In our tests on 61 crystals, our DFT code and VASP agreed within 0.05 eV on a centre and 1 point on a share nine times in ten, but another choice of orbitals often changes a share by 10 to 60% of itself, and typically moves a centre by 0.1 eV, or by 0.3 for an early metal's d and 0.7 for a metal's p."}, "notes": ["Our DFT code projects the states on free atoms' orbitals, made orthogonal by Löwdin's method, and our own script averages over energy, so counts and shares are approximate.", "A shell's centre is the mean energy of the middle 80% of its filled states, over all its element's atoms, and its marks are the means around their 10% and 90% points. Its count includes its share of the bonds, so a formally empty shell has one too.", "Energies are from the Fermi level, and states are counted down to −12 eV, or −17 for Sc 3d and Hg 5d. A shell may have gaps between its marks, so its centre is a mean and needn't be a level. Weight in a distant band can pull a mark far out, and the centre too.", "Densities of states are of both spins, and are converged to about 5%, except beside narrow peaks and in dips. Those at the Fermi level are averaged over about 0.1 eV, so beside a steep edge they take in its tail.", "The rest of the states lies in shells that aren't named, such as most elements' outer s, or in no orbital, as between the atoms. Most metals' empty p shells aren't projected on, so their neighbours' counts and shares take in part of that weight.", "The d shell of Sc is wide enough to take in part of the neighbours' states, so its weight in the filled states and at the Fermi level can be too high.", "These states are calculated without spin–orbit coupling, which would split Hg 5d."], "values": {"filled_shells": {"Sc 3d": {"electrons_per_atom": 1.8, "centre_eV": -1.85, "lower_mark_eV": -3.4, "upper_mark_eV": -0.4}, "Ru 4d": {"electrons_per_atom": 7.6, "centre_eV": -1.8, "lower_mark_eV": -3.1, "upper_mark_eV": -0.6}, "Hg 5d": {"electrons_per_atom": 9.9, "centre_eV": -7.86, "lower_mark_eV": -8.3, "upper_mark_eV": -7.3}}, "states_at_the_fermi_level_per_eV_per_atom": 0.58, "mean_states_per_eV_per_atom_in_ranges_from_the_fermi_level": {"−1.5 to 0 eV": 1.17, "−0.3 to 0 eV": 0.59, "0 to 0.3 eV": 0.55, "0 to 1.5 eV": 0.4}, "shares_at_the_fermi_level_percent": {"Sc 3d": 41, "Ru 4d": 28, "the rest": 31}, "states_at_the_fermi_level_per_eV_per_atom_of_its_element": {"Sc 3d": 0.48, "Ru 4d": 0.4, "Hg 5d": 0.028}}, "structure": {"cell": {"a": 3.228, "c": 16.613}, "sites": [["Sc", "1a", 0, 0, 0], ["Sc", "2g", 0, 0, 0.1892], ["Sc", "2g", 0, 0, 0.3767], ["Ru", "2h", 0.5, 0.5, 0.0965], ["Ru", "2h", 0.5, 0.5, 0.2897], ["Hg", "1d", 0.5, 0.5, 0.5]], "relaxed_in": "r²SCAN", "starting_structure": "a calculated one from the Open Quantum Materials Database"}, "ground_state": {"method": "r²SCAN", "program": "our DFT code", "energy_above_hull_meV_per_atom": 2, "magnetic_order": "none"}, "notes_on_the_results": {"notes": ["Within 1.5 eV of the Fermi level the density of states, per eV and atom and averaged over about 0.1 eV, is highest (1.64) at −0.95 eV. Within 1.5 eV of the Fermi level it is lowest (0.23) at +0.75 eV."]}, "run_times": {"this_property": ["Our DFT code, r²SCAN single point with density of states (10 atoms, 363 k-points, 1,600-point k-mesh for the density of states): 24 s on 16 vCPUs (Intel Xeon)."]}}